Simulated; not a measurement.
{"formula": "Cs4PbMg3F12", "space_group": "R-3m", "property": "relaxed structure and formation energy", "method": {"name": "r²SCAN", "program": "our DFT code", "known_error": "On oxides and halides in our tests, it missed measured formation enthalpies by 0.07 eV per atom and volumes by 1% on average. Its competing phases and elements may have used any of our builds. Put on one zero, their energies agreed within 0.13 meV per atom in nine of ten, but about one magnetic run in fifty ended in another state."}, "notes": ["A learned potential took the relaxation's first steps, and DFT finished it. No distortion of lower symmetry was looked for, except any that an order of spins or orbitals brings, so the crystal may be unstable against one.", "The values with spin–orbit coupling rest on a further run, with no atom moved. All the others leave it out. In our tests on six compounds, our DFT code and VASP differed by 0.01 eV per atom on average in the coupling's effect on the formation energy.", "The hull is built from a list of measured and predicted phases of these elements, in the same method. Most of those were relaxed by a learned potential and then loosely by DFT, which in a few left the potential's cell as it was.", "Without spin–orbit coupling, which lowers free atoms of Tl, Pb, Bi and Po, the cohesive energy is too high.", "A label such as Cs1 counts that element's sites, in the structure's order.", "The formation energy is relative to bcc Cs, fcc Pb, hcp Mg and F₂ molecules.", "Our list of phases has no other structure of this formula, so none was compared.", "Without spin–orbit coupling, the gap in r²SCAN of a halide of Tl or Pb is typically about 10% too narrow.", "With spin–orbit coupling a gap in r²SCAN is usually too narrow, so it needn't be nearer the real one than the gap without."], "structure": {"cell": {"a": 6.347, "c": 30.641}, "sites": [["Cs", "6c", 0, 0, 0.1321], ["Cs", "6c", 0, 0, 0.282], ["Pb", "3a", 0, 0, 0], ["Mg", "3b", 0, 0, 0.5], ["Mg", "6c", 0, 0, 0.412], ["F", "18h", 0.1369, 0.8631, 0.4578], ["F", "18h", 0.1514, 0.8486, 0.6213]], "relaxed_in": "r²SCAN", "before_relaxation": {"source": "a guess, made by putting other elements into another crystal's structure, and relaxing or resizing it with learned potentials", "space_group": "R-3m", "cell": {"a": 6.351, "c": 30.576}, "sites": [["Cs", "6c", 0, 0, 0.1324], ["Cs", "6c", 0, 0, 0.2828], ["Pb", "3a", 0, 0, 0], ["Mg", "3b", 0, 0, 0.5], ["Mg", "6c", 0, 0, 0.4122], ["F", "18h", 0.137, 0.863, 0.4576], ["F", "18h", 0.1511, 0.8489, 0.6214]]}}, "values": {"formation_energy_eV_per_atom": -3.318, "energy_above_hull_meV_per_atom": 0, "cohesive_energy_eV_per_atom": 4.38, "band_gap_eV": 5.88, "gap_is_direct": false, "least_direct_gap_eV": 6.27, "density_g_per_cm3": 4.85, "volume_Å3_per_atom": 17.82, "magnetic_order": "none", "formation_energy_with_spin_orbit_eV_per_atom": -3.299, "band_gap_with_spin_orbit_eV": 5.1, "least_direct_gap_with_spin_orbit_eV": 5.44, "dimensions_of_bonding": 3, "is_polar": false, "nearest_neighbours_Å": {"Mg–F": 1.95, "Pb–F": 2.44, "Cs–F": 3.11}, "neighbours": {"Cs1 and Cs2": "12 F at 3.11 to 3.40 Å", "Pb": "6 F at 2.44 Å [PbF₆ octahedron]", "Mg1 and Mg2": "6 F at 1.95 to 2.06 Å [MgF₆ octahedron, angles 79 to 98°]", "F1": "2 Mg at 1.98 and 2.06 Å (84° apart) and 4 Cs (1 at 3.11, 1 at 3.19 and 2 at 3.20 Å)", "F2": "1 Mg at 1.95 Å, 1 Pb at 2.44 Å and 4 Cs (2 at 3.18, 1 at 3.33 and 1 at 3.40 Å)"}, "shortest_distances_of_other_pairs_Å": {"Mg–Mg": 2.7, "Cs–Mg": 3.76, "Cs–Pb": 3.99}, "lowest_mixture_of_other_formulas": [{"formula": "Cs4Mg3F10", "space_group": "Cmce", "share_of_atoms": 0.637, "formation_energy_eV_per_atom": -3.444, "structure_is_from": "the Materials Project"}, {"formula": "Cs2PbMgF6", "space_group": "Fm-3m", "share_of_atoms": 0.25, "formation_energy_eV_per_atom": -3.118, "structure_is_from": "our own calculations"}, {"formula": "Pb2MgF6", "space_group": "P4_2/ncm", "share_of_atoms": 0.113, "formation_energy_eV_per_atom": -2.988, "structure_is_by_analogy": true}], "energy_above_that_mixture_meV_per_atom": -6}, "notes_on_the_results": {"notes": ["Through its 6 F, Pb shares corners with 6 Mg. Through its 6 F, Mg1 shares faces with 2 Mg. Through its 6 F, Mg2 shares a face with 1 Mg, and corners with 3 Pb. That count leaves out Cs.", "The relaxed crystal is itself among the listed phases, one built by analogy with a form of Cs₄CaMg₃F₁₂.", "No moments survive from a start with parallel spins.", "The band gap is indirect, from a point near k = (0.33, 0.33, 0) to the zone-boundary point k = (0, 0, 1.5). The least direct gap lies at the zone-boundary point k = (0, 0, 1.5). Here k is in the reciprocal axes of the conventional cell."]}, "run_times": {"relaxation_and_ground_state": ["The learned potential PET-MAD, first guess at the structure, which DFT may not use (20 atoms): 13 s on 4 vCPUs (AMD EPYC).", "Our DFT code, r²SCAN single point, 3 runs (20 atoms): from 10 s (25 k-points) to 21 s (32 k-points, spin-polarised) on 4 vCPUs (Intel Xeon), summing to 49 s.", "Our DFT code, r²SCAN relaxation (20 atoms, 32 k-points, 5 steps): 22 s on 4 vCPUs (Intel Xeon).", "Our DFT code, r²SCAN single point with band energies, 2 runs (20 atoms, 32 k-points): 7 s (bands at 31 k-points) and 9 s (bands at 41 k-points) on 16 vCPUs.", "Our DFT code, r²SCAN+SOC single point with band energies, 2 runs (20 atoms, 25 k-points): 10 s (with a search for the band edges over many further k-points) and 12 s (bands at 10 k-points) on 16 vCPUs.", "Together these used 16 vCPU-minutes."]}}